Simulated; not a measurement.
{"formula": "V4O7", "space_group": "P-1", "property": "relaxed structure and ground state", "method": {"name": "optB86b-vdW", "program": "VASP 6.6.1", "in_general": "The crystal is relaxed with density functional theory in VASP, a plane-wave PAW code, using optB86b-vdW, a nonlocal van der Waals functional, with spin. DFT starts from a learned potential's guess (PET-MAD or PET-OMat) where that lies near the starting structure, and from the starting structure too where the guess goes far. A few collinear magnetic orders are tried wherever a moment survives, and the relaxation keeps the starting symmetry unless such an order lowers it. All this is at 0 K, for perfectly ordered crystals, without zero-point energy, spin–orbit coupling or a Hubbard U. VASP gives the energies, forces and stresses, and our own optimiser moves the atoms and the cell, with the stress corrected for the finite cutoff.", "caveats": ["This functional's exchange is a GGA's, which makes a magnetic insulator's gap far too narrow, or closes it. In our test rev-vdW-DF2 gave NiCl₂ 1.0 eV, where HSE06 gave 4.2.", "The ground state's runs didn't search the filling of the open d or f shell, so a state of lower energy, perhaps with a gap, may have been missed."]}, "notes": ["This functional's exchange is a GGA's, which makes a magnetic insulator's gap far too narrow, or closes it. In our test rev-vdW-DF2 gave NiCl₂ 1.0 eV, where HSE06 gave 4.2."], "values": {"volume_Å3_per_atom": 10.0, "density_g_per_cm3": 4.77, "formation_energy_eV_per_atom": -2.528, "band_gap_eV": 0.0, "magnetic_order": "ferromagnetic", "net_spin_moment_μB_per_formula_unit": 6.0, "largest_atomic_spin_moment_μB": 1.24}, "structure": {"cell": {"a": 5.508, "b": 6.76, "c": 7.005, "alpha": 64.42, "beta": 70.68, "gamma": 75.21}, "sites": [["V", "2i", 0.1805, 0.1039, 0.2591], ["V", "2i", 0.1869, 0.0931, 0.7618], ["V", "2i", 0.2812, 0.6296, 0.5842], ["V", "2i", 0.2905, 0.6291, 0.0816], ["O", "2i", 0.0274, 0.1725, 0.019], ["O", "2i", 0.0846, 0.3902, 0.258], ["O", "2i", 0.1704, 0.7755, 0.2978], ["O", "2i", 0.2067, 0.947, 0.5649], ["O", "2i", 0.3541, 0.334, 0.5904], ["O", "2i", 0.3986, 0.5323, 0.8401], ["O", "2i", 0.4714, 0.8976, 0.8625]], "relaxed_in": "optB86b-vdW", "starting_structure": "a measured one from the Crystallography Open Database", "before_relaxation": {"space_group": "P-1", "cell": {"a": 5.514, "b": 6.797, "c": 7.004, "alpha": 63.97, "beta": 70.7, "gamma": 75.46}, "sites": [["V", "2i", 0.1816, 0.0997, 0.2593], ["V", "2i", 0.1856, 0.104, 0.7573], ["V", "2i", 0.2655, 0.6385, 0.5852], ["V", "2i", 0.296, 0.6242, 0.0789], ["O", "2i", 0.0247, 0.1714, 0.0194], ["O", "2i", 0.092, 0.4056, 0.254], ["O", "2i", 0.1695, 0.7746, 0.2974], ["O", "2i", 0.2045, 0.95, 0.5675], ["O", "2i", 0.3571, 0.328, 0.5918], ["O", "2i", 0.3945, 0.5276, 0.8405], ["O", "2i", 0.4582, 0.8896, 0.8714]]}}, "measured": ["Measured at an unlisted temperature: a = 5.514 Å, b = 6.797 Å, c = 7.004 Å, α = 63.97°, β = 70.70° and γ = 75.46° (Marezio et al., Journal of Solid State Chemistry 6, 419, 1973; COD 1528718). The relaxed volume is 0.4% smaller. In the measured cell, the relaxed fractional coordinates put every atom within 0.12 Å of its measured place."], "notes_on_the_results": {"notes": ["Relaxed V₄O₇: space group P-1, 22 atoms in the primitive cell, 10.00 Å³ per atom, 4.77 g/cm³", "Neighbours: V1, V2, V3 and V4 have 6 O at 1.81 to 2.13 Å [VO₆ octahedron, uneven bonds, angles 77 to 106°]. O1 and O4 have 4 V at 1.95 to 2.12 Å. O2, O5, O6 and O7 have 3 V at 1.81 to 2.04 Å. O3 has 4 V (1 at 2.00, 2 at 2.04 and 1 at 2.13 Å). The shortest V–V distance is 2.76 Å.", "Formation energy: −2.528 eV per atom, from bcc V (space group Im-3m) and O₂ molecules.", "Magnetism: ferromagnetic, with a net moment of 6.00 μB per formula unit (μ₀M = 0.635 T). The moments within atomic spheres, whose radii are about 0.4 of each atom's shortest bond and so grow with it, are V1 1.08, V2 1.09, V3 1.24, V4 1.19, O2 −0.07, O5 −0.07, O6 −0.07, O7 −0.07 μB.", "This is the lowest state found from 27 collinear starts. On the structure relaxed from parallel spins, rougher runs with fewer k-points give the states these energies in meV per V, by the share of pairs that are opposed: parallel, 0; none of V4–V4 at 2.76 Å, none of V1–V2 at 2.76 Å, all of V3–V3 at 2.83 Å, none of V1–V3 at 2.91 Å, none of V1–V2 at 3.38 Å, none of V2–V3 at 3.41 Å and all at 3.49 Å, +27; none of V4–V4 at 2.76 Å, all of V1–V2 at 2.76 Å, none of V3–V3 at 2.83 Å, all of V1–V3 at 2.91 Å, none of V1–V2 at 3.38 Å, none of V2–V3 at 3.41 Å and none at 3.49 Å, +28; all of V4–V4 at 2.76 Å, none of V1–V2 at 2.76 Å, none of V3–V3 at 2.83 Å, none of V1–V3 at 2.91 Å, none of V1–V2 at 3.38 Å, none of V2–V3 at 3.41 Å and none at 3.49 Å, +43. With each relaxed and with the full k-points, the best other state of short period lies 21 meV per V higher. An order that turns over less often, as with two layers up and two down, or unevenly, as with one spin in four, lies closer to parallel spins, at +17.5 meV per V with the full k-points, but isn't counted as the best other state. The list leaves out further states, from +34 up.", "Band gap (optB86b-vdW): none, so it is a metal. The density of states at the Fermi level, averaged over about 0.1 eV, is 0.48 per eV per atom. Its spin polarisation is 100%, in favour of the majority spin. It is a half-metal: the minority spin has a gap of 2.94 eV, with the Fermi level 2.77 eV above the gap's lower edge."]}, "run_times": {"this_calculation": ["The learned potential PET-OMat, first guess at the structure, which DFT may not use (22 atoms): 8 s on 4 vCPUs (Intel Xeon).", "VASP, optB86b-vdW single point, 33 runs: from 2.2 min (22 atoms, 24 k-points, spin-polarised, light settings) to 88 min (44 atoms, 144 k-points, spin-polarised) on 32 vCPUs, summing to 8.6 h.", "The learned potential PET-OMat, finite-difference Hessian to precondition DFT's relaxation, 5 runs: from 13 s (22 atoms) to 17 s (44 atoms) on 4 vCPUs, summing to 74 s.", "VASP, optB86b-vdW relaxation, 5 runs (spin-polarised): from 58 min (22 atoms, 96 k-points, 9 steps) to 3.8 h (44 atoms, 48 k-points, 10 steps) on 32 vCPUs, summing to 13 h.", "VASP, optB86b-vdW single point with band energies (22 atoms, 288 k-points, bands at 392 k-points, spin-polarised): 52 min on 32 vCPUs (Intel Xeon).", "Together these used 712 vCPU-hours."]}}